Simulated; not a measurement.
{"formula": "SiO2", "space_group": "Cmce", "property": "spin–orbit splittings at the band edges", "method": {"name": "r²SCAN with spin–orbit coupling", "program": "dft", "known_error": "In our tests on 11 semiconductors with no atom heavier than tellurium, r²SCAN's split-off energies were typically 5% under the measured ones (in Carrier and Wei, arXiv:cond-mat/0403409), while its gaps are usually too narrow, and its spin splittings have had only one test against measurement (Sakano et al., arXiv:1205.3005)."}, "notes": ["The bands, and so the gap, were made self-consistent with spin–orbit coupling, with no atom moved.", "The crystal has an inversion, which with time reversal keeps every level twofold, so no band's spins are split.", "The remaining notes are on the crystal's structure and ground state.", "The gap in r²SCAN is typically 20 to 30% too narrow, by our tests."], "caution": "The crystal's structure or ground state is in some doubt; see the notes after the results.", "structure": {"cell": {"a": 9.068, "b": 10.15, "c": 8.954}, "sites": [["Si", "16g", 0.1699, 0.1353, 0.0921], ["O", "8c", 0.25, 0.25, 0], ["O", "8d", 0.1784, 0, 0], ["O", "8e", 0.25, 0.1147, 0.25], ["O", "8f", 0, 0.1756, 0.1199]], "relaxed_in": "r²SCAN", "starting_structure": "a calculated one from the Open Quantum Materials Database"}, "values": {"r²SCAN_gap_without_the_coupling_eV": 6.12, "r²SCAN_gap_with_the_coupling_eV": 6.12, "valence_top_at": "Γ", "conduction_bottom_at": "Γ", "valence_spin_splitting_meV": 0, "valence_spin_splitting_coefficient_α_eV_Å": 0, "conduction_spin_splitting_meV": 0, "conduction_spin_splitting_coefficient_α_eV_Å": 0}, "measured": ["Measured on SiO2 (phase not stated): band gap 9.0 eV (300 K).", "Measured on SiO2 (phase not stated): band gap 9.0 eV (indirect).", "Measured on SiO2 (quartz, P3121): band gap 9.0 eV (approximate)."], "ground_state": {"method": "r²SCAN", "program": "dft", "energy_above_hull_meV_per_atom": 20, "magnetic_order": "none"}, "notes_on_the_results": {"notes": ["Without the coupling, neither edge is a threefold level that lies clear of the other bands, so no split-off energy is given.", "The remaining notes are on the crystal's structure and ground state.", "The crystal lies 20 meV per atom above another structure of this formula, a measured one (COD 9005017) in space group P3_221."]}, "run_times": {"this_property": ["r²SCAN+SOC single point with band energies (24 atoms, 32 k-points, with a search for the band edges over many further k-points): 15 s on 16 vCPUs (Intel Xeon)."]}}